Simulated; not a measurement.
{"formula": "SrSc2S4", "space_group": "Pnma", "property": "point defect", "of": {"defect": "Sr vacancy"}, "method": {"name": "HSE06 supercell at one k-point, with the atoms held where r²SCAN left them after a search in PBEsol, and corrected for its size", "program": "VASP 6.6.1, with our DFT code for the band gap and the permittivities, and pydefect 0.10.1 for the correction", "known_error": "This sort of defect wasn't checked systematically, but donors' levels deeper than 0.1 eV were 0.3 eV from measured ones on average, and anion vacancies' 0.5 eV."}, "notes": ["Charges from +2 to −2 were calculated, in a supercell of 84 atoms whose images lie 11.4 Å apart. There, at one mean-value k-point, away from Γ, VASP relaxed 35 defect structures with PBEsol, and then, with r²SCAN, the best at each charge that the defect held. A relaxation stops, often at its first step in the second functional, once it is predicted to gain under 4 meV more in the first or 8 meV in the second, and that gain is counted. One that runs out of steps may have up to 50 meV left. The size correction (after Kumagai and Oba) uses a static permittivity of 15.1 to 18.8 by axis.", "Only the nearest neighbours are listed, so longer bonds may be left out.", "The remaining notes are on the crystal's structure and ground state.", "The gap in r²SCAN is typically 20 to 30% too narrow, by our tests."], "caution": "Some of these results are doubtful; see the notes after them.", "values": {"host_band_gap_eV": 2.33, "stable_charges": [2, 0, -2], "transition_levels": [{"charges": "+2/0", "above_valence_band_eV": 0.24, "below_conduction_band_eV": 2.09}, {"charges": "0/-2", "above_valence_band_eV": 0.6, "below_conduction_band_eV": 1.73}]}, "structure": {"cell": {"a": 11.692, "b": 3.793, "c": 13.707}, "sites": [["Sr", "4c", 0.2392, 0.25, 0.1661], ["Sc", "4c", 0.0598, 0.25, 0.3903], ["Sc", "4c", 0.0811, 0.25, 0.9014], ["S", "4c", 0.0863, 0.25, 0.5747], ["S", "4c", 0.2964, 0.25, 0.8398], ["S", "4c", 0.3777, 0.25, 0.5269], ["S", "4c", 0.4721, 0.25, 0.2844]], "relaxed_in": "r²SCAN", "starting_structure": "a measured one from the Crystallography Open Database"}, "ground_state": {"method": "r²SCAN", "program": "our DFT code", "energy_above_hull_meV_per_atom": 0, "magnetic_order": "none"}, "notes_on_the_results": {"notes": ["VASP then ran HSE06 on five of the defect's structures and on the perfect cell, with the atoms held. Those are the states that were stable in r²SCAN or might become so, and the hybrid hasn't tested any other charge. The valence-band top is the perfect cell's highest level, moved by r²SCAN's step from its k-point to the true top, and the gap of 2.3 eV is HSE06's by our DFT code.", "As the Fermi level rises through the gap, the defect's charge goes from +2 to 0, then −2. (+2/0) lies 0.24 eV above the valence-band top and 2.09 eV below the conduction-band bottom. It takes more than one electron at once (negative U), and there the charge +1 lies 0.80 eV higher. (0/−2) lies 0.60 eV above the valence-band top and 1.73 eV below the conduction-band bottom. It takes more than one electron at once (negative U), and there the charge −1 lies 0.45 eV higher by a hydrogen-like estimate.", "Counting from the valence-band top, the study from r²SCAN's energies, in the same gap, has (+2/0) at 0.18 eV; (0/−2) at 0.51 eV.", "At a charge of −2, its 8 nearest S (at first 3.02 to 3.19 Å away) move about 0.05 Å outwards. At a charge of 0, one S atom nearby moves 1.2 Å towards the site, and then has 1 S at 2.09 Å. At a charge of +2, one S atom nearby moves 2.6 Å, into the empty site, and then has 2 S at 2.11 Å.", "At a charge of 0 or above, the vacancy's holes can bond the anions around it in many ways. So further starting structures brought those anions together, or moved one towards the empty site. The most promising new structures, if any, were also relaxed in r²SCAN, and count where it finds them clearly lower. A still lower one isn't ruled out. That near the valence-band top, and at so high a charge, (+2/0) may not lie in the gap at all, given the error of the correction for the cell's size."]}, "run_times": {"this_property": ["Our DFT code, r²SCAN single point (28 atoms, 20 k-points): 49 s on 4 vCPUs (Intel Xeon Platinum 8259CL).", "Our DFT code, HSE06 single point with band energies (28 atoms, 24 k-points, bands at 2 k-points): 4.1 min on 32 vCPUs (AMD EPYC).", "Our DFT code, r²SCAN single point with band energies (28 atoms, 48 k-points, bands at 4 k-points): 11 s on 16 vCPUs (AMD EPYC).", "Our DFT code, r²SCAN DFPT Γ-point phonons, permittivity and Born charges with their ground state (28 atoms, 24 k-points, further k-points of its own for the field's response): 2.6 min on 16 vCPUs (AMD EPYC).", "pydefect, finite-size charge corrections, 35 runs: 2 to 7 s each on 4 vCPUs (AMD EPYC), summing to 99 s.", "Its runs, timed or not, include those on the perfect crystal, and the semilocal search for the defect's structures."]}}